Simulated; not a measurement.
{"formula": "Ag7Zn3Ga2", "space_group": "Fmmm", "property": "plasma frequency and Fermi velocity", "method": {"name": "r²SCAN", "program": "The DFT code and BoltzTraP2 26.3.1", "known_error": "In our tests on 28 metals, its plasma frequencies missed the measured ones by 13% in the median and were mostly too high, most of all in the magnets Fe and FeSn, at 1.7 and 2.6 times the measured."}, "notes": ["BoltzTraP2 interpolated the bands from 6354 irreducible k-points. The sums over the Fermi surface are at 300 K, without spin–orbit coupling. The plasma frequency is Drude's, unscreened. All electrons are taken to have one mean free path λ, which isn't calculated. Correlations that make electrons heavier are left out."], "values": {"plasma_frequency_eV": 7.21, "rms_fermi_velocity_1e5_m_per_s": 11.0, "resistivity_times_mean_free_path_1e-16_ohm_m2": 10.9, "lowest_plasma_frequency_eV": 6.98, "highest_plasma_frequency_eV": 7.38, "resistivity_times_mean_free_path_along_best_axis_1e-16_ohm_m2": 10.6, "resistivity_times_mean_free_path_along_worst_axis_1e-16_ohm_m2": 11.6}, "structure": {"cell": {"a": 5.723, "b": 7.935, "c": 17.184}, "sites": [["Ag", "4a", 0, 0, 0], ["Ag", "8f", 0.25, 0.25, 0.25], ["Ag", "16j", 0.25, 0.25, 0.0844], ["Zn", "4b", 0, 0, 0.5], ["Zn", "8i", 0, 0, 0.1657], ["Ga", "8i", 0, 0, 0.3337]], "relaxed_in": "r²SCAN", "starting_structure": "a calculated one from the Alexandria database"}, "ground_state": {"method": "r²SCAN", "program": "dft", "energy_above_hull_meV_per_atom": 50, "magnetic_order": "none"}, "notes_on_the_results": {"notes": ["The plasma frequency is 7.38 eV along b, 7.27 along a and 6.98 along c, with a root mean square of 7.21. On their own k-mesh, these sums have 0.27 states per eV and atom at the Fermi level.", "The resistivity times λ is 10.6 × 10⁻¹⁶ Ω m² along a, 10.7 along b and 11.6 along c, with a harmonic mean of 10.9.", "The remaining notes are on the crystal's structure and ground state.", "The crystal's relaxation began in space group C2/m with 12 atoms in the primitive cell, and ended within 0.03 Å of the higher symmetry of space group Fmmm."]}, "run_times": {"this_property": ["r²SCAN single point with band energies, 18 runs (12 atoms, 294 k-points): from 18 s to 80 s (both of those: bands at 320 k-points) on 16 vCPUs, summing to 14 min.", "BoltzTraP2, band interpolation and Boltzmann transport, 4 runs (12 atoms, 7 bands): from 15 s (113 irreducible k-points) to 36 s (2,318 irreducible k-points) on 4 vCPUs (AMD EPYC), summing to 90 s.", "BoltzTraP2, band interpolation and Boltzmann transport (12 atoms, 7 bands, 6,354 irreducible k-points): 2.0 min on 32 vCPUs (AMD EPYC).", "Together these used 4.8 vCPU-hours."]}}